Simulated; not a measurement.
{"formula": "CdBe4Te5", "space_group": "I-4m2", "property": "refractive index and optical absorption", "method": {"name": "r²SCAN+rVV10 by independent particles, moved to HSE06's gap, without excitons, local fields, phonons or spin–orbit coupling", "program": "dft", "known_error": "In our tests on 54 crystals with direct gaps over 1.2 eV, it missed the refractive index measured below the gap by 3% on average, while Abbe numbers were about a quarter too high, and absorption near the edge was often only half the measured."}, "notes": ["If p, d or f levels of Te form a band edge, spin–orbit coupling mixes them, which can brighten a weak or forbidden transition, though not one that parity forbids, and can shrink the spread between polarisations.", "The onsets share the error of HSE06's gap. In our tests on 150 semiconductors to which it gave 1 to 4 eV, HSE06 missed the measured gap by 0.3 eV on average, and was up to about 1 eV too narrow in ionic ones.", "The remaining notes are on the crystal's structure and ground state.", "The gap in r²SCAN+rVV10 is typically 20 to 30% too narrow, by our tests.", "With spin–orbit coupling a gap in r²SCAN+rVV10 is usually too narrow, so it needn't be nearer the real one than the gap without."], "caution": "Some of these results are doubtful; see the notes after them.", "values": {"refractive_index_at_long_wavelengths": 2.64, "electronic_permittivity": 7.0, "refractive_index_at_589_nm": 2.83, "refractive_index_at_589_nm_by_polarisation": {"across c": 2.81, "along c": 2.86}, "birefringence_at_long_wavelengths": 0.049, "birefringence_at_589_nm": 0.053, "abbe_number": null, "onset_of_direct_absorption_at_1_per_μm_eV": 3.23, "onset_above_band_gap_eV": 0.76, "onset_of_direct_absorption_at_10_per_μm_eV": 3.44, "direct_absorption_at_589_nm_per_μm": 0, "efficiency_of_an_ideal_solar_cell_0.5_μm_thick_by_direct_absorption_percent": 2.6}, "structure": {"cell": {"a": 4.074, "c": 29.603}, "sites": [["Cd", "2a", 0, 0, 0], ["Be", "4e", 0, 0, 0.2032], ["Be", "4e", 0, 0, 0.3905], ["Te", "2c", 0, 0.5, 0.25], ["Te", "4f", 0, 0.5, 0.0637], ["Te", "4f", 0, 0.5, 0.6565]], "relaxed_in": "r²SCAN+rVV10", "starting_structure": "a calculated one, made by putting other elements into a structure from the Materials Project or the Crystallography Open Database and relaxing it with the learned potential PET-OMat"}, "ground_state": {"method": "r²SCAN+rVV10", "program": "dft", "energy_above_hull_meV_per_atom": 35, "magnetic_order": "none"}, "notes_on_the_results": {"notes": ["Every transition is moved up by 0.38 eV, which makes the least direct gap 2.47 eV, as in HSE06. That is also its band gap.", "The transition across r²SCAN+rVV10's least direct gap, at Γ, is weak: its Kane energy 2|p|²/m is 0.08 eV, as a mean over polarisations (0.12 across c and 0.00 along c). That is summed over the 2 transitions within about 0.03 eV of the lowest. The first transition at that point whose mean Kane energy is 1 eV or more lies 0.76 eV higher.", "Direct absorption that is under 1 per μm, but can still matter in a thick piece, begins at the least direct gap of 2.47 eV.", "Some polarisation reaches 1 per μm at 3.22 eV, and at 3.51 eV all of them do, a spread of 0.29 eV. By axis, it is first reached at 3.22 eV across c and 3.51 eV along c.", "Up to 9 eV, the mean ε₂, smoothed, has peaks of 2.6 at 3.6 eV and 20 at 5.7 eV.", "The mean index rises by 0.1560 from 656 to 486 nm, for an Abbe number of 11.7, which doesn't count, since the crystal absorbs at or near those wavelengths.", "Sunlight (AM1.5G) offers 6.5 mA/cm² above the band gap of 2.47 eV, of which a film 500 nm thick on a mirror, with no reflection at its front, absorbs 1.3. With only the radiative loss of a perfect absorber with that gap, a film's efficiency would be 2.6%.", "Spin–orbit coupling, which is left out, narrows the least direct gap by 0.27 eV, and may move the onsets by as much."]}, "run_times": {"this_property": ["HSE06 single point with band energies (10 atoms, 49 k-points, bands at 3 k-points): 2.3 min on 16 vCPUs (Intel Xeon).", "r²SCAN+rVV10 single point with independent-particle optics, 2 runs (10 atoms, 81 k-points): 18 s (1 k-point for the optics, 18 empty bands) and 67 s (46 empty bands) on 4 vCPUs (AMD EPYC).", "Together these used 42 vCPU-minutes."]}}